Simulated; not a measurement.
{"formula": "NaH", "space_group": "Fm-3m", "property": "orbital make-up of the electronic states", "method": {"name": "r²SCAN, with Löwdin's projections of the states", "program": "our DFT code", "known_error": "In our tests on 61 crystals, our DFT code and VASP agreed within 0.05 eV on a centre and 1 point on a share nine times in ten, but another choice of orbitals often changes a share by 10 to 60% of itself, and typically moves a centre by 0.1 eV, or by 0.3 for an early metal's d and 0.7 for a metal's p."}, "notes": ["Our DFT code projects the states on free atoms' orbitals, made orthogonal by Löwdin's method, and our own script averages over energy, so counts and shares are approximate.", "A shell's centre is the mean energy of the middle 80% of its filled states, over all its element's atoms, and its marks are the means around their 10% and 90% points. Its count includes its share of the bonds, so a formally empty shell has one too.", "Energies are from the valence-band top, and states are counted down to −12 eV. A shell may have gaps between its marks, so its centre is a mean and needn't be a level. Weight in a distant band can pull a mark far out, and the centre too.", "The shares of the highest filled and the lowest empty state are means over any states that are degenerate with them. Those within 0.3 eV can differ, since a flatter band nearby can outweigh that state.", "The remaining notes are on the crystal's structure and ground state.", "The gap in r²SCAN is typically 20 to 30% too narrow, by our tests."], "caution": "Some of these results are doubtful; see the notes after them.", "values": {"filled_shells": {"H 1s": {"electrons_per_atom": 1.6, "centre_eV": -0.81, "lower_mark_eV": -2.1, "upper_mark_eV": -0.2}}, "shares_within_0.3_eV_of_the_valence_band_top_percent": {"H 1s": 96, "the rest": 4}, "shares_within_0.3_eV_of_the_conduction_band_bottom_percent": {"H 1s": 2, "the rest": 98}, "shares_of_the_highest_filled_state_percent": {"H 1s": 98, "the rest": 2}, "shares_of_the_lowest_empty_state_percent": {"the rest": 100}}, "structure": {"cell": {"a": 4.796}, "sites": [["Na", "4a", 0, 0, 0], ["H", "4b", 0.5, 0.5, 0.5]], "relaxed_in": "r²SCAN", "starting_structure": "a measured one from the Crystallography Open Database"}, "ground_state": {"method": "r²SCAN", "program": "our DFT code", "energy_above_hull_meV_per_atom": 0, "magnetic_order": "none"}, "notes_on_the_results": {"notes": ["The rest of the states lies in shells that aren't named, such as most elements' outer s, or in no orbital, as between the atoms. At the conduction-band bottom it is so large that the named shells are a poor description. Most metals' empty p shells aren't projected on, so their neighbours' counts and shares take in part of that weight.", "The remaining notes are on the crystal's structure and ground state.", "Its volume ends 5% smaller than in the measured structure from which it began, which is beyond the usual error."]}, "run_times": {"this_property": ["Our DFT code, r²SCAN single point with density of states (2 atoms, 9×9×9 k-mesh, 20×20×20 k-mesh for the density of states): 1 s on 4 vCPUs (AMD EPYC)."]}}